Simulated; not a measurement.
{"conductor": "NiSi (MnP type)", "space_group": "Pnma (62)", "shape": "a free-standing (010) film", "atoms_in_the_bare_cut's_repeat": "Ni36Si36", "cover_on_the_upper_face": "N", "nominal_thickness_nm_at_r²SCAN's_lattice": 3.0, "series": ["The (010) films of NiSi (MnP type), with N on the upper face", "Covers on the 3.00 nm (010) film of NiSi (MnP type)"], "about": "The ballistic conductance counts the channels that are open along the current, with the atoms at rest. It's the most that this perfect periodic structure could pass, with ideal contacts, and isn't a resistivity: a real line conducts far less once it's longer than a mean free path, and roughness can scatter its surface's states most.", "method": "Plane-wave PAW DFT in VASP, in r²SCAN, PBEsol and RPBE, at 450 eV, with the datasets N, Si and Ni, about 13 Å of vacuum and no dipole correction. The structure is r²SCAN's, and in PBEsol and RPBE it's scaled evenly to that method's own bulk volume, without being relaxed again. The self-consistent run, which gives the work function, has a Gaussian smearing of 0.06 eV, and k-points that span 60 Å or more. In its fixed potential we took the bands and their slopes at 162 k-points in r²SCAN. Our own script then continued each level linearly across its cell of that mesh, found the chemical potential at 300 K, and averaged the number of open channels over the electrons' energies. The bulk's values are calculated likewise, along the same direction. The nominal thickness is that of a layer that holds the conductor's atoms at the bulk's mean volume for an atom. The adsorption energy is over the bare film and half of a molecule of N2, at 0 K and with no zero-point energy, so a negative one binds. 1 fΩ m² is 10⁻¹⁵ Ω m², and one quantum is 77.5 µS.", "structure_found_by": "It's a flat cut through the crystal. It keeps r²SCAN's bulk lattice along its plane, in the shortest repeat. PBEsol relaxed all its atoms, both as cut and from a shaken start with no symmetry. The shaken one ended no lower, to within 17 meV, so r²SCAN then relaxed the other. Longer repeats and other packings weren't searched, so it needn't be the lowest form, and a real film might reconstruct or break up. One N atom in each repeat was then set on the upper face at 6 places in turn, and the whole film was shaken and relaxed in PBEsol. Those ended up to 1.53 eV apart, and r²SCAN relaxed the lowest, in any symmetry that it nearly had and that cost it no energy. Other coverages, other orders and starts beneath the face weren't tried. The cover has one atom in each repeat of the bare film, or 3.5 per nm². It's perfectly ordered, so it changes the bands but scatters nothing. Its atoms lie 5.1 Å apart, in rows that are 5.6 Å apart and run at 0° to [100] and 90° to [001]. r²SCAN's relaxation has 0.1 eV of smearing, and k-points that span 40 Å or more. With those it also tried a start with parallel moments and one with mixed signs. No moment of 0.1 μB stayed that lowers the cell by 3 meV, so the final runs start with no spin.", "tests": "Our sums gave free electrons' exact conductance within 1% in one, two and three dimensions, but they can miscount at a node or a small gap, usually upwards, unless the mesh there is very fine. Several metals' bulk conductances are within about 1% of those that a second code, our DFT code, gave by another method, and CoSi's and CuAl2's within 3%. A finer mesh moved most tested bulks' by at most about 1%. In seven films, of Cu, Ru, Mo, NiAl, MoP, CoSi and NbAs, a cutoff of 600 eV, 5 Å more vacuum, denser k-points or a finer mesh for the bands moved r²SCAN's conductance by at most 1.1%, its excess energy by 0.4% and its work function by 0.03 eV (0.7%). ", "lab_check": "The conductance hasn't been checked against measurements. The work functions missed our check, on 24 clean faces of ten elements, in films of 1.5 nm or more, against Derry, Kern and Worth's recommended values (as arXiv:1902.07811 quotes them). On average r²SCAN's were 0.28 eV (5.9%) off, PBEsol's 0.20 eV (4.2%) and RPBE's 0.41 eV (8.7%), mostly too low, where our mark was 5%. Their changes between faces were 38 to 43% off, against a mark of 35%, though about 89% had the right sign.", "results": {"r²SCAN": {"ballistic_conductance_along": {"[100]": {"in_quanta_of_2e2_over_h_per_nm_of_width": 20.3, "per_area_of_the_cross_section_per_fOhm_m2": 0.524, "the_bulk's_per_fOhm_m2": 0.647, "over_the_bulk's": 0.809, "over_the_bare_film's": 0.907, "quanta_with_the_chemical_potential_shifted_by_eV": {"-0.2": 18.5, "-0.1": 18.9, "+0.1": 21.6, "+0.2": 22.4}, "conductivity_over_the_bulk's_if_all_states_had_one_lifetime": 0.646}, "[001]": {"in_quanta_of_2e2_over_h_per_nm_of_width": 14.0, "per_area_of_the_cross_section_per_fOhm_m2": 0.362, "the_bulk's_per_fOhm_m2": 0.502, "over_the_bulk's": 0.721, "over_the_bare_film's": 0.87, "quanta_with_the_chemical_potential_shifted_by_eV": {"-0.2": 13.3, "-0.1": 13.8, "+0.1": 13.9, "+0.2": 14.3}, "conductivity_over_the_bulk's_if_all_states_had_one_lifetime": 0.486}}, "density_of_states_at_the_chemical_potential_per_eV_and_atom_of_the_conductor": 0.252, "the_bulk's_density_of_states": 0.248, "mean_of_the_two_faces'_work_functions_eV": 4.73, "adsorption_energy_eV_per_atom": -1.14}, "PBEsol": {"lengths_scaled_by": 0.9976, "ballistic_conductance_along": {"[100]": {"in_quanta_of_2e2_over_h_per_nm_of_width": 20.2, "per_area_of_the_cross_section_per_fOhm_m2": 0.521, "the_bulk's_per_fOhm_m2": 0.654, "over_the_bulk's": 0.797, "over_the_bare_film's": 0.903, "quanta_with_the_chemical_potential_shifted_by_eV": {"-0.2": 18.8, "-0.1": 19.0, "+0.1": 21.5, "+0.2": 22.5}, "conductivity_over_the_bulk's_if_all_states_had_one_lifetime": 0.635}, "[001]": {"in_quanta_of_2e2_over_h_per_nm_of_width": 14.1, "per_area_of_the_cross_section_per_fOhm_m2": 0.365, "the_bulk's_per_fOhm_m2": 0.511, "over_the_bulk's": 0.713, "over_the_bare_film's": 0.859, "quanta_with_the_chemical_potential_shifted_by_eV": {"-0.2": 13.1, "-0.1": 13.7, "+0.1": 14.0, "+0.2": 14.7}, "conductivity_over_the_bulk's_if_all_states_had_one_lifetime": 0.477}}, "density_of_states_at_the_chemical_potential_per_eV_and_atom_of_the_conductor": 0.263, "the_bulk's_density_of_states": 0.258, "mean_of_the_two_faces'_work_functions_eV": 4.76, "adsorption_energy_eV_per_atom": -1.16}, "RPBE": {"lengths_scaled_by": 1.0158, "ballistic_conductance_along": {"[100]": {"in_quanta_of_2e2_over_h_per_nm_of_width": 19.6, "per_area_of_the_cross_section_per_fOhm_m2": 0.499, "the_bulk's_per_fOhm_m2": 0.637, "over_the_bulk's": 0.782, "over_the_bare_film's": 0.901, "quanta_with_the_chemical_potential_shifted_by_eV": {"-0.2": 18.3, "-0.1": 18.6, "+0.1": 21.0, "+0.2": 22.0}, "conductivity_over_the_bulk's_if_all_states_had_one_lifetime": 0.612}, "[001]": {"in_quanta_of_2e2_over_h_per_nm_of_width": 13.3, "per_area_of_the_cross_section_per_fOhm_m2": 0.338, "the_bulk's_per_fOhm_m2": 0.49, "over_the_bulk's": 0.689, "over_the_bare_film's": 0.858, "quanta_with_the_chemical_potential_shifted_by_eV": {"-0.2": 12.9, "-0.1": 13.4, "+0.1": 13.7, "+0.2": 14.5}, "conductivity_over_the_bulk's_if_all_states_had_one_lifetime": 0.462}}, "density_of_states_at_the_chemical_potential_per_eV_and_atom_of_the_conductor": 0.284, "the_bulk's_density_of_states": 0.276, "mean_of_the_two_faces'_work_functions_eV": 4.58, "adsorption_energy_eV_per_atom": -0.6}}, "agreement_on_the_conductance_per_area": {"[100]": {"range_across_methods_as_percent_of_their_mean": 5, "it_is": "below the bulk's in every method"}, "[001]": {"range_across_methods_as_percent_of_their_mean": 8, "it_is": "below the bulk's in every method"}}, "inside_the_film": {"about": "In r²SCAN. The shares of the conductance along [100] weigh each state by its projections on the atoms' spheres, which favour d orbitals.", "layers": 18, "spacings_of_the_top_layers_in_the_bulk_and_here_A": [[1.669, 1.629], [1.669, 1.665], [1.669, 1.667]], "the_cover": {"atoms_per_nm2": 3.5, "height_over_the_conductor's_highest_atom_A": 0.41, "bonds_within_1.25_times_its_shortest_A": {"Si": [1.73, 1.77], "Ni": [2.06]}, "percent_of_the_conductance": 0.4}, "percent_of_the_conductance_by_layer_from_the_top": [["Ni2Si2", 4.6], ["Ni2Si2", 4.8], ["Ni2Si2", 5.1], ["Ni2Si2", 5.2], ["Ni2Si2", 5.4], ["Ni2Si2", 5.7], ["Ni2Si2", 5.7], ["Ni2Si2", 5.6], ["Ni2Si2", 5.6], ["Ni2Si2", 5.6], ["Ni2Si2", 5.7], ["Ni2Si2", 5.7], ["Ni2Si2", 5.6], ["Ni2Si2", 5.4], ["Ni2Si2", 5.4], ["Ni2Si2", 5.4], ["Ni2Si2", 5.6], ["Ni2Si2", 7.6]], "surface_states": {"about": "States with over three quarters of their weight within 5 Å of the outermost atoms. We haven't tested which of them are topological.", "percent_of_the_conductance": 0, "percent_of_the_atoms_that_lie_there": 40}}, "structure_in_r²SCAN": {"repeat_A": [[5.1166, 0.0, 0.0], [0.0, 5.5713, 0.0]], "currents'_directions": {"[100]": [1.0, 0.0, 0.0], "[001]": [0.0, -1.0, 0.0]}, "atoms_A": [["Si", 4.225, 0.389, 7.602], ["Si", 1.664, -3.157, 7.603], ["Ni", 5.052, -1.723, 7.682], ["Ni", 2.494, -1.045, 7.681], ["Si", 3.489, -2.316, 9.208], ["Si", 0.931, -0.452, 9.209], ["Ni", 2.597, 1.075, 9.211], ["Ni", 0.039, -3.843, 9.214], ["Si", 4.2, 0.466, 10.867], ["Si", 1.643, -3.237, 10.867], ["Ni", 5.076, -1.727, 10.899], ["Ni", 2.518, -1.044, 10.899], ["Si", 3.472, -2.324, 12.546], ["Si", 0.915, -0.448, 12.546], ["Ni", 2.603, 1.06, 12.545], ["Ni", 0.045, -3.832, 12.543], ["Si", 4.201, 0.467, 14.207], ["Si", 1.642, -3.242, 14.209], ["Ni", 5.075, -1.728, 14.204], ["Ni", 2.517, -1.046, 14.208], ["Si", 3.474, -2.319, 15.872], ["Si", 0.913, -0.459, 15.873], ["Ni", 2.595, 1.056, 15.877], ["Ni", 0.037, -3.833, 15.875], ["Si", 4.199, 0.465, 17.543], ["Si", 1.638, -3.246, 17.543], ["Ni", 5.073, -1.733, 17.541], ["Ni", 2.515, -1.048, 17.54], ["Si", 3.472, -2.321, 19.207], ["Si", 0.912, -0.464, 19.21], ["Ni", 2.595, 1.053, 19.208], ["Ni", 0.037, -3.837, 19.213], ["Si", 4.196, 0.458, 20.875], ["Si", 1.64, -3.247, 20.875], ["Ni", 5.072, -1.736, 20.879], ["Ni", 2.514, -1.053, 20.875], ["Si", 3.468, -2.326, 22.543], ["Si", 0.914, -0.465, 22.544], ["Ni", 2.594, 1.049, 22.54], ["Ni", 0.036, -3.841, 22.54], ["Si", 4.193, 0.458, 24.207], ["Si", 1.639, -3.254, 24.21], ["Ni", 5.072, -1.739, 24.206], ["Ni", 2.513, -1.056, 24.212], ["Si", 3.47, -2.329, 25.876], ["Si", 0.911, -0.467, 25.875], ["Ni", 2.594, 1.045, 25.88], ["Ni", 0.036, -3.842, 25.869], ["Si", 4.198, 0.459, 27.542], ["Si", 1.633, -3.258, 27.545], ["Ni", 5.072, -1.741, 27.538], ["Ni", 2.515, -1.059, 27.546], ["Si", 3.473, -2.338, 29.203], ["Si", 0.901, -0.467, 29.207], ["Ni", 2.594, 1.044, 29.208], ["Ni", 0.037, -3.846, 29.218], ["Si", 4.2, 0.444, 30.882], ["Si", 1.638, -3.245, 30.87], ["Ni", 5.07, -1.743, 30.878], ["Ni", 2.51, -1.06, 30.845], ["Si", 3.476, -2.331, 32.535], ["Si", 0.922, -0.499, 32.56], ["Ni", 2.585, 1.041, 32.509], ["Ni", 0.044, -3.845, 32.539], ["Si", 4.186, 0.449, 34.137], ["Si", 1.652, -3.273, 34.217], ["Ni", 5.064, -1.729, 34.293], ["Ni", 2.514, -1.089, 34.152], ["Si", 3.42, -2.364, 35.887], ["Si", 0.878, -0.466, 35.938], ["Ni", 2.68, 1.051, 35.775], ["Ni", 0.073, -3.911, 35.716], ["N", 2.498, 4.651, 36.347]]}, "run_times": ["r²SCAN relaxation of a bulk crystal, in VASP, 2 runs (8 atoms): 88 to 351 s each on 16 vCPUs (AMD EPYC).", "r²SCAN bands of a bulk crystal, in VASP (8 atoms): 718 s on 32 vCPUs (AMD EPYC).", "PBEsol relaxation of a bulk crystal, in VASP, which ended unfinished (8 atoms): 273 s on 16 vCPUs (AMD EPYC).", "PBEsol relaxation of a bulk crystal, in VASP (8 atoms): 122 s on 16 vCPUs (AMD EPYC).", "PBEsol bands of a bulk crystal, in VASP (8 atoms): 364 s on 32 vCPUs (AMD EPYC).", "RPBE relaxation of a bulk crystal, in VASP, which ended unfinished (8 atoms): 314 s on 16 vCPUs (AMD EPYC).", "RPBE relaxation of a bulk crystal, in VASP (8 atoms): 87 s on 16 vCPUs (AMD EPYC).", "RPBE bands of a bulk crystal, in VASP (8 atoms): 421 s on 32 vCPUs (AMD EPYC).", "PBEsol relaxation of a film, in VASP, 9 runs (72 to 73 atoms): 1,905 to 28,658 s each on 32 vCPUs (AMD EPYC, Intel Xeon).", "r²SCAN relaxation of a film, in VASP, 2 runs (72 to 73 atoms): 3,991 to 13,880 s each on 32 vCPUs (Intel Xeon).", "r²SCAN single point of a film, in VASP, 5 runs (72 to 73 atoms): 3,861 to 30,364 s each on 32 vCPUs (AMD EPYC, Intel Xeon).", "r²SCAN bands of a film, in VASP, 2 runs (72 to 73 atoms): 14,035 to 24,928 s each on 32 vCPUs (AMD EPYC, Intel Xeon).", "r²SCAN single point of a bulk crystal, in VASP (8 atoms): 231 s on 16 vCPUs (AMD EPYC).", "PBEsol bands of a film, in VASP, 2 runs (72 to 73 atoms): 7,988 to 25,819 s each on 32 vCPUs (AMD EPYC).", "PBEsol single point of a bulk crystal, in VASP (8 atoms): 307 s on 16 vCPUs (AMD EPYC).", "RPBE bands of a film, in VASP, 2 runs (72 to 73 atoms): 9,175 to 16,696 s each on 32 vCPUs (AMD EPYC, Intel Xeon).", "RPBE single point of a bulk crystal, in VASP (8 atoms): 152 s on 16 vCPUs (AMD EPYC).", "PBEsol relaxation of a film, in VASP, which ended unfinished, 2 runs (73 atoms): 23,551 to 32,534 s each on 32 vCPUs (AMD EPYC, Intel Xeon).", "r²SCAN relaxation of a molecule, in VASP, 2 runs (2 atoms): 21 to 35 s each on 16 vCPUs (AMD EPYC).", "r²SCAN single point of a molecule, in VASP (2 atoms): 20 s on 16 vCPUs (AMD EPYC).", "PBEsol single point of a film, in VASP (72 atoms): 3,100 s on 32 vCPUs (Intel Xeon).", "PBEsol relaxation of a molecule, in VASP, 2 runs (2 atoms): 8 to 25 s each on 16 vCPUs (AMD EPYC, Intel Xeon).", "PBEsol single point of a molecule, in VASP (2 atoms): 11 s on 16 vCPUs (AMD EPYC).", "RPBE single point of a film, in VASP (72 atoms): 2,795 s on 32 vCPUs (Intel Xeon).", "RPBE relaxation of a molecule, in VASP, 2 runs (2 atoms): 7 to 18 s each on 16 vCPUs (AMD EPYC, Intel Xeon).", "RPBE single point of a molecule, in VASP (2 atoms): 19 s on 16 vCPUs (AMD EPYC)."]}